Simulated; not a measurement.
{"formula": "AgCuHgSiSe4", "space_group": "I-4", "property": "point defect", "of": {"defect": "Li on Hg's site"}, "method": {"name": "r²SCAN supercell at one k-point, searched from several starting structures in PBEsol, corrected for its size, and set against HSE06's band edges", "program": "VASP 6.6.1, with our DFT code for the band edges and the permittivity, and pydefect 0.10.1 for the correction", "known_error": "Twenty-four acceptors' levels were 0.26 eV from measured ones on average, and mostly too deep; formation energies were 0.5 eV off for Schottky and Frenkel pairs, nearly all in halides, and a like calculation of neutral oxygen vacancies was 0.8 eV off."}, "notes": ["The remaining notes are on the crystal's structure and ground state.", "r²SCAN puts Cu's and Ag's filled d levels too high, so such a compound's gap is typically 0.6 to 1.1 eV too narrow, and can close."], "caution": "Some of these results are doubtful; see the notes after them.", "structure": {"cell": {"a": 5.864, "c": 11.209}, "sites": [["Ag", "2a", 0, 0, 0], ["Cu", "2b", 0, 0, 0.5], ["Hg", "2c", 0, 0.5, 0.25], ["Si", "2d", 0, 0.5, 0.75], ["Se", "8g", 0.2034, 0.2641, 0.6251]], "relaxed_in": "r²SCAN", "starting_structure": "a calculated one from the Open Quantum Materials Database"}, "values": {"host_band_gap_eV": 0.85, "stable_charges": [0, -1], "transition_levels": [{"charges": "0/-1", "above_valence_band_eV": 0.04, "below_conduction_band_eV": 0.81, "kind": "shallow acceptor"}], "formation_energy_with_fermi_level_at_valence_band_top_eV": {"0": 0.68, "-1": 0.71}, "formation_energy_with_fermi_level_in_mid_gap_eV": 0.29, "growth_for_these_energies": {"favours_the_defect": "most", "chemical_potentials_from_elements_at_0_K_eV": {"Li": -2.08, "Hg": -0.06}, "in_equilibrium_with": ["the phases into which the crystal would decompose, in its place", "solid SiSe₂ from the Materials Project", "solid Ag₈SiSe₆ from Alexandria", "solid Hg₂SiSe₄ (structure by analogy)", "solid Cu₃SiSe₄ from OQMD", "solid Li₂HgSiSe₄ from Alexandria"]}}, "ground_state": {"method": "r²SCAN", "program": "our DFT code", "energy_above_hull_meV_per_atom": 8, "magnetic_order": "none"}, "notes_on_the_results": {"notes": ["Charges from +1 to −1 were calculated, in a supercell of 48 atoms whose images lie 10.8 Å apart. There, at one mean-value k-point, away from Γ, VASP relaxed six defect structures with PBEsol, and then, with r²SCAN, the best at each charge that the defect held. A relaxation stops, often at its first step in the second functional, once it is predicted to gain under 4 meV more in the first or 8 meV in the second, and that gain is counted. One that runs out of steps may have up to 50 meV left. The size correction (after Kumagai and Oba) uses a static permittivity of 11.9 to 18.4 by axis, from our DFT code's perturbation theory with r²SCAN. That functional gives this crystal a direct gap of only 0.17 eV, so the permittivity is a rough one, from a coarse k-mesh that avoids the points of high symmetry.", "Aligned by the mean electrostatic potential, HSE06's valence-band top lies 0.51 eV below r²SCAN's, and its conduction-band bottom 0.17 eV above r²SCAN's, whose gap is 0.17 eV with the supercell's settings. These values leave out spin–orbit coupling, which narrows the ground state's gap by 0.04 eV. Unless it is said below, a deep level stays put while those edges move, so its depth changes by that edge's shift.", "The level (0/−1) is shallow: no deeper state of its hole was found by a search that began in PBEsol, and a hydrogen-like model with a calculated band mass of 0.66 free-electron masses binds it by roughly 0.036 eV.", "At a charge of −1, it has 4 Se at 2.64 Å, where Hg had 4 Se at 2.72 Å.", "These energies put the crystal 8 meV per atom above its competing phases of other formulas, which is within the functional's error, so it is taken as level with them, which narrows the chemical potentials' range or fixes them.", "With the Fermi level less than 0.14 eV below the conduction-band bottom its energy is below zero, so it would form until it had pushed the Fermi level back.", "Places off the site weren't searched at a charge of −1, and so small an ion may lie lower at one. Only the nearest neighbours are listed, so longer bonds may be left out."]}, "run_times": {"this_property": ["Our DFT code, r²SCAN single point (8 atoms, 4×4×4 k-mesh): 10 s on 4 vCPUs (AMD EPYC).", "Our DFT code, HSE06 single point with band energies, 2 runs (8 atoms, 75 k-points): 58 s (bands at 2 k-points) and 87 s (bands at 3 k-points) on 16 vCPUs (AMD EPYC).", "Our DFT code, HSE06 single point (8 atoms, 75 k-points): 43 s on 16 vCPUs (AMD EPYC).", "Our DFT code, r²SCAN single point with band energies (8 atoms, 5×5×5 k-mesh, bands at 4 k-points): 13 s on 4 vCPUs (AMD EPYC).", "Our DFT code, r²SCAN DFPT permittivity and Born charges with their ground state (8 atoms, 4×4×4 k-mesh): 3.9 min on 16 vCPUs (AMD EPYC).", "Our DFT code, r²SCAN DFPT Γ-point phonons with their ground state (8 atoms, 4×4×4 k-mesh): 9.1 min on 16 vCPUs (AMD EPYC).", "pydefect, finite-size charge corrections, 5 runs: 2 to 3 s each on 4 vCPUs (AMD EPYC), summing to 11 s.", "Its runs, timed or not, include those on the perfect crystal, and any on an element, but not those behind its hull of competing phases."]}}